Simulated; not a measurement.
{"material": "amorphous SiO₂/largely crystalline HfO₂ with an oxide layer of 75% Ta and 25% Ga", "family": "dipole layers between amorphous silica and largely crystalline hafnia", "design": {"dopant": "Ga", "codopant": "Ta", "share": 75}, "added_cations_1e14_per_cm2": {"Ga": 1.81, "Ta": 5.44}, "method": "Learned potentials made this structure. NEP89 quenched the two films, and PET-MAD relaxed them, and then, with every mass set to 25 u, melted the middle of the stack at 5000 K, held it at 3200 K for 4.5 ps, cooled it to 1400 K in 9 ps and then to 100 K, and relaxed it. r²SCAN at 500 eV (PAW, Γ point, dipole correction) then relaxed it for up to 12 steps, towards 0.12 eV/Å. Atoms tagged 0 stayed where the potentials put them, and those tagged 2 moved as one body. The undoped stacks' and crystalline oxides' values were calculated beforehand in the DFT code, with the same PAW files. A threshold shift is the vacuum step of a blank, which is the same stack with a layer of HfO₂, less this stack's.", "check_against_measurements": "This method missed its check: for six elements, differences between mean shifts were 0.32 V off, where 0.25 was allowed and predicting no change gives 0.44. That supports a large change's direction, and not its size. The other quantities are unchecked. No measured shift was compared for Ga.", "limits": "There is no silicon channel, gate metal or fixed charge, and the layer was put at the interface by hand. The potentials have no explicit long-range electrostatics. PET-MAD's energies favour large dipoles more than r²SCAN's do, so it probably exaggerates differences between layers. The slab's free faces can set its gap. The melt's height is fixed by an assumed volume for each oxide, which the added thickness mostly repeats.", "note": "This is one small glass. Its step scatters from glass to glass by 0.6 to 1.2 V, depending on the layer, so only the mean of many is a prediction. A state's shares are as the DFT code divides it among the atoms, and another division would give other shares.", "zero_of_the_shifts": "The blank only adds HfO₂ to HfO₂, which should shift nothing, yet its vacuum step lies 0.26 ± 0.05 V from that of the stack with no layer, for an unknown cause. So the zero of these shifts is unsure by about that much, and those from the blank were mostly more negative than the measured ones. This layer's mean shift is negative from the blank and positive from the stack with no layer, so the calculation doesn't show which way it moves a threshold.", "threshold_shift_of_all_cells_V": {"mean": -0.124, "standard_error": 0.075, "cells": 127, "mean_from_the_stack_with_no_layer": 0.145}, "r2SCAN": {"vacuum_step_hafnia_less_silica_eV": -1.726, "slab_gap_eV": 3.937, "highest_filled_state_shares": {"O": 0.95, "Si": 0.01, "Hf": 0.01, "Ga": 0.01, "Ta": 0.01}, "lowest_empty_state_shares": {"O": 0.36, "Si": 0.0, "Hf": 0.17, "Ga": 0.01, "Ta": 0.46}, "threshold_shift_V": 0.298, "largest_force_left_eV_per_angstrom": 1.47, "dopants": {"Ga": {"effective_coordination_number": 3.88, "oxygen_bond_angstrom": 1.821, "share_of_its_oxygens_on_Si": 0.62, "share_of_its_oxygens_on_Hf": 0.25}, "Ta": {"effective_coordination_number": 4.67, "oxygen_bond_angstrom": 1.927, "share_of_its_oxygens_on_Si": 0.08, "share_of_its_oxygens_on_Hf": 0.72}}, "Si_O_Si_bridges": 43, "oxygens_on_one_Si": 10, "O_O_bonds": 0}, "structure_from_the_learned_potentials": {"cell_angstrom": [10.5, 10.5, 30.0], "elements": "O Si Si Si O O O Si O O O Si Si O Si O Si Si Si O Si O O Si O O O Si Si O O O O O Si O O Si O O Si O O O O Si O O Si O O O O Si O Si O O O Si Si O O Si O O O O O O O O O O O O O O O Hf O O O Hf O O O Hf O O Hf O Hf O O O O Hf O O O Hf O O Hf O O Hf Hf Hf O O O Hf O Hf O O O O O Hf Hf Hf Hf O O O Hf Hf O O Hf O O O Hf Hf Hf O Hf O O O O Ga O Ta O Ta O O O O Ta O Ta O O O Ga O Ta O O Ta O O O O", "tags": "00111100000110111001000110100110001110100111110011010100111110001101111012212111111212121221211121122221122121122121221212122111122212221121222111111111111111111111111111", "positions_angstrom": [[3.377, 3.662, 6.154], [4.443, 4.417, 7.137], [7.24, 6.713, 9.28], [7.201, 10.354, 13.021], [1.586, 9.332, 12.166], [2.11, 6.747, 11.999], [4.053, 10.207, 8.602], [3.452, 9.07, 7.599], [10.32, 10.194, 5.967], [0.429, 7.787, 7.25], [9.6, 4.135, 7.465], [1.761, 10.389, 13.381], [4.491, 9.861, 10.148], [0.727, 4.237, 5.51], [6.599, 2.711, 11.678], [2.674, 2.9, 10.459], [2.138, 8.139, 11.207], [1.226, 7.245, 8.599], [0.24, 4.218, 8.584], [1.784, 4.184, 12.914], [5.361, 7.169, 7.082], [0.87, 9.965, 8.422], [9.397, 2.346, 5.476], [7.835, 6.575, 14.815], [0.908, 1.075, 10.27], [4.699, 8.564, 6.695], [6.607, 4.09, 12.576], [9.644, 3.925, 5.878], [10.428, 0.563, 9.097], [3.079, 10.204, 14.223], [8.96, 10.485, 9.586], [4.219, 6.012, 7.015], [7.773, 5.666, 8.109], [6.551, 6.678, 6.09], [2.338, 1.431, 10.95], [5.307, 2.831, 10.71], [7.918, 2.831, 10.724], [0.819, 9.331, 6.922], [6.673, 1.361, 12.561], [2.749, 7.837, 8.437], [1.814, 3.294, 6.356], [8.124, 8.032, 9.653], [2.002, 1.404, 12.583], [5.902, 9.388, 13.206], [7.294, 6.551, 13.283], [2.779, 5.39, 12.594], [6.019, 4.172, 6.745], [0.948, 5.666, 8.695], [7.799, 9.528, 10.254], [3.697, 0.556, 10.925], [9.992, 1.498, 7.844], [8.068, 9.658, 11.828], [1.41, 1.772, 5.946], [4.038, 3.747, 10.289], [2.364, 9.515, 6.471], [7.235, 5.285, 6.6], [3.272, 6.005, 14.056], [10.271, 3.698, 10.001], [0.977, 7.895, 10.076], [9.288, 3.53, 11.266], [7.4, 5.441, 12.107], [4.112, 3.984, 8.662], [5.928, 7.349, 8.61], [10.37, 1.303, 6.262], [6.847, 5.967, 10.665], [2.841, 2.559, 15.837], [1.483, 3.366, 7.954], [6.143, 9.85, 10.129], [3.685, 8.551, 10.754], [9.847, 2.606, 12.43], [3.856, 4.949, 11.399], [8.346, 4.826, 5.483], [0.241, 2.942, 15.201], [3.392, 5.34, 22.706], [10.391, 0.089, 22.703], [8.781, 1.396, 20.805], [6.89, 7.867, 22.516], [4.358, 5.088, 17.515], [2.762, 5.005, 19.853], [1.382, 5.896, 18.787], [5.197, 6.522, 20.966], [3.06, 10.214, 19.861], [6.914, 3.999, 18.348], [10.392, 3.866, 24.092], [10.069, 6.962, 18.773], [8.64, 2.572, 24.463], [1.547, 1.818, 20.882], [1.641, 1.203, 22.986], [10.262, 2.131, 18.586], [5.14, 7.825, 24.472], [3.392, 3.864, 24.089], [6.645, 6.448, 15.952], [5.143, 1.202, 22.986], [5.663, 0.28, 15.498], [1.676, 7.414, 20.464], [0.746, 5.926, 14.914], [3.39, 2.613, 22.503], [9.331, 0.268, 18.676], [5.259, 1.208, 20.913], [1.645, 5.012, 24.523], [3.391, 0.086, 22.7], [8.641, 6.458, 23.003], [1.64, 2.572, 24.457], [8.446, 4.958, 14.973], [8.538, 5.404, 19.216], [8.642, 10.269, 24.52], [10.392, 5.342, 22.71], [6.821, 7.985, 20.394], [10.39, 9.122, 24.099], [1.159, 2.09, 17.033], [5.915, 9.149, 17.684], [5.141, 2.571, 24.458], [10.384, 2.617, 22.505], [9.721, 9.659, 15.318], [5.142, 5.011, 24.522], [10.168, 8.181, 20.358], [10.382, 7.869, 22.517], [8.639, 7.826, 24.478], [7.773, 2.209, 16.363], [6.89, 2.615, 22.503], [4.948, 3.387, 19.979], [8.641, 1.205, 22.989], [6.829, 2.41, 20.216], [5.144, 6.454, 23.0], [6.893, 3.864, 24.091], [0.283, 9.833, 19.598], [7.341, 1.091, 18.79], [5.567, 3.649, 15.724], [5.303, 7.327, 17.191], [3.391, 9.12, 24.095], [6.893, 5.34, 22.708], [1.642, 10.267, 24.517], [10.245, 2.852, 20.476], [5.14, 10.267, 24.518], [1.639, 7.826, 24.47], [8.643, 5.013, 24.524], [4.638, 5.265, 19.535], [3.429, 1.785, 20.198], [6.892, 9.12, 24.098], [2.07, 6.787, 17.065], [1.642, 6.455, 23.0], [6.892, 0.087, 22.703], [3.389, 7.865, 22.515], [6.676, 6.629, 18.823], [8.369, 10.042, 16.969], [4.704, 9.571, 14.516], [0.247, 0.323, 16.872], [3.505, 8.523, 20.388], [8.876, 7.734, 15.15], [4.183, 3.145, 16.943], [8.34, 9.154, 19.846], [8.522, 6.72, 20.874], [4.136, 8.073, 15.654], [5.23, 9.096, 20.754], [10.319, 4.684, 15.813], [5.162, 1.711, 17.637], [2.29, 7.19, 15.287], [0.427, 0.361, 14.133], [8.951, 5.028, 11.834], [8.228, 10.399, 14.266], [0.847, 2.703, 13.372], [0.012, 4.706, 19.75], [7.288, 3.918, 16.486], [8.294, 3.87, 20.481], [3.967, 7.488, 18.844], [6.571, 0.34, 17.079], [2.747, 2.396, 18.36], [9.002, 4.877, 17.286], [1.02, 4.331, 17.258], [1.086, 8.524, 14.971]]}, "structure_after_r2SCAN": {"cell_angstrom": [10.5, 10.5, 30.0], "elements": "O Si Si Si O O O Si O O O Si Si O Si O Si Si Si O Si O O Si O O O Si Si O O O O O Si O O Si O O Si O O O O Si O O Si O O O O Si O Si O O O Si Si O O Si O O O O O O O O O O O O O O O Hf O O O Hf O O O Hf O O Hf O Hf O O O O Hf O O O Hf O O Hf O O Hf Hf Hf O O O Hf O Hf O O O O O Hf Hf Hf Hf O O O Hf Hf O O Hf O O O Hf Hf Hf O Hf O O O O Ga O Ta O Ta O O O O Ta O Ta O O O Ga O Ta O O Ta O O O O", "tags": "00111100000110111001000110100110001110100111110011010100111110001101111012212111111212121221211121122221122121122121221212122111122212221121222111111111111111111111111111", "positions_angstrom": [[3.377, 3.662, 6.154], [4.443, 4.417, 7.137], [7.239, 6.721, 9.28], [7.184, 10.443, 13.157], [1.577, 9.376, 12.04], [2.117, 6.763, 11.959], [4.053, 10.207, 8.602], [3.452, 9.07, 7.599], [10.32, 10.194, 5.967], [0.429, 7.787, 7.25], [9.6, 4.135, 7.465], [1.786, 10.386, 13.268], [4.512, 9.875, 10.146], [0.727, 4.237, 5.51], [6.629, 2.75, 11.724], [2.731, 2.965, 10.525], [2.154, 8.15, 11.161], [1.226, 7.245, 8.599], [0.24, 4.218, 8.584], [2.084, 4.26, 13.024], [5.361, 7.169, 7.082], [0.87, 9.965, 8.422], [9.397, 2.346, 5.476], [8.017, 6.585, 14.652], [0.956, 1.134, 10.218], [4.699, 8.564, 6.695], [6.656, 4.136, 12.598], [9.644, 3.925, 5.878], [10.428, 0.563, 9.097], [3.047, 9.982, 14.11], [8.992, 10.479, 9.673], [4.219, 6.012, 7.015], [7.773, 5.666, 8.109], [6.551, 6.678, 6.09], [2.384, 1.464, 10.908], [5.365, 2.883, 10.721], [7.98, 2.786, 10.814], [0.819, 9.331, 6.922], [6.658, 1.425, 12.639], [2.749, 7.837, 8.437], [1.814, 3.294, 6.356], [8.1, 8.037, 9.763], [2.072, 1.407, 12.552], [5.905, 9.493, 13.393], [7.387, 6.62, 13.164], [2.969, 5.517, 12.581], [6.019, 4.172, 6.745], [0.948, 5.666, 8.695], [7.816, 9.549, 10.37], [3.732, 0.589, 10.895], [9.992, 1.498, 7.844], [8.062, 9.748, 11.956], [1.41, 1.772, 5.946], [4.096, 3.801, 10.295], [2.364, 9.515, 6.471], [7.235, 5.285, 6.6], [3.542, 6.251, 13.944], [10.279, 3.67, 9.98], [0.963, 7.897, 10.059], [9.346, 3.54, 11.278], [7.431, 5.457, 12.044], [4.112, 3.984, 8.662], [5.928, 7.349, 8.61], [10.37, 1.303, 6.262], [6.822, 5.925, 10.619], [2.989, 2.273, 15.599], [1.483, 3.366, 7.954], [6.162, 9.863, 10.194], [3.705, 8.563, 10.734], [10.022, 2.724, 12.447], [3.974, 5.062, 11.333], [8.346, 4.826, 5.483], [0.432, 2.9, 15.078], [3.77, 5.182, 22.557], [10.769, -0.069, 22.554], [9.127, 1.266, 20.684], [7.268, 7.71, 22.367], [4.331, 4.473, 17.43], [3.166, 4.919, 19.74], [1.767, 5.681, 18.631], [5.661, 6.3, 20.771], [3.435, 10.006, 19.727], [6.974, 4.351, 18.06], [10.77, 3.708, 23.943], [10.466, 6.834, 18.604], [9.018, 2.415, 24.314], [1.925, 1.697, 20.71], [2.019, 1.045, 22.837], [10.613, 1.992, 18.509], [5.518, 7.667, 24.322], [3.77, 3.707, 23.94], [6.866, 6.352, 15.815], [5.521, 1.044, 22.837], [5.515, 0.723, 15.559], [2.062, 7.264, 20.343], [1.041, 5.929, 14.926], [3.768, 2.456, 22.353], [9.677, 0.139, 18.624], [5.604, 1.002, 20.753], [2.023, 4.855, 24.374], [3.769, -0.071, 22.551], [9.019, 6.3, 22.854], [2.018, 2.414, 24.307], [8.708, 5.028, 14.79], [8.868, 5.366, 19.029], [9.02, 10.111, 24.371], [10.77, 5.184, 22.561], [7.216, 7.908, 20.292], [10.768, 8.964, 23.949], [1.419, 1.976, 16.891], [6.253, 9.388, 17.406], [5.519, 2.413, 24.309], [10.762, 2.46, 22.356], [9.87, 9.637, 15.287], [5.52, 4.854, 24.372], [10.583, 8.034, 20.199], [10.76, 7.711, 22.368], [9.016, 7.668, 24.329], [7.996, 2.322, 16.232], [7.268, 2.458, 22.354], [5.318, 3.268, 19.955], [9.019, 1.048, 22.839], [7.119, 2.191, 20.112], [5.521, 6.296, 22.85], [7.271, 3.707, 23.942], [0.698, 9.653, 19.395], [7.766, 1.084, 18.58], [5.78, 3.654, 15.516], [5.734, 7.554, 17.106], [3.769, 8.963, 23.946], [7.271, 5.183, 22.559], [2.02, 10.11, 24.368], [10.563, 2.762, 20.331], [5.518, 10.11, 24.368], [2.017, 7.668, 24.321], [9.021, 4.856, 24.375], [5.031, 5.062, 19.268], [3.766, 1.604, 19.972], [7.269, 8.962, 23.948], [2.512, 6.703, 16.999], [2.019, 6.297, 22.851], [7.27, -0.07, 22.554], [3.767, 7.708, 22.365], [7.154, 6.83, 18.571], [8.652, 9.993, 16.946], [4.699, 9.819, 14.692], [0.478, 0.236, 16.716], [3.88, 8.322, 20.238], [8.974, 7.79, 14.986], [4.457, 2.766, 16.654], [8.744, 9.095, 19.815], [8.901, 6.603, 20.714], [4.334, 8.256, 15.727], [5.582, 8.914, 20.697], [10.591, 4.64, 15.716], [5.608, 1.719, 17.734], [2.546, 7.319, 15.287], [0.396, 0.228, 13.969], [8.977, 5.058, 11.75], [8.081, 10.531, 14.537], [1.071, 2.822, 13.311], [0.337, 4.609, 19.647], [7.448, 4.088, 16.229], [8.555, 3.715, 20.132], [4.422, 7.353, 18.662], [7.017, 0.596, 16.799], [3.033, 1.988, 18.136], [9.251, 4.818, 17.126], [1.275, 4.215, 17.153], [1.143, 8.479, 15.196]]}, "run_times": ["melt and quench of 2 cells with the learned potential PET-MAD, 64 runs (170 atoms): 2,412 to 5,219 s each on 4 vCPUs (AMD EPYC, Intel Xeon).", "r²SCAN relaxation, 128 runs (170 atoms): 120 to 754 s each on 16 vCPUs (AMD EPYC, Intel Xeon).", "HSE06 single point, 4 runs (170 atoms): 473 to 785 s each on 16 vCPUs (AMD EPYC, Intel Xeon)."]}